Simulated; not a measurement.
{"formula": "C14H24Cu2O18", "space_group": "P-1", "property": "electric field gradients and quadrupole couplings", "method": {"name": "r²SCAN+rVV10", "program": "dft", "known_error": "In our tests on 74 crystals, none a known magnet or with a U, 83 quadrupole couplings lay typically 10% from the measured ones, but small ones can be far off, and in four salts with nearly degenerate d orbitals Fe's Mössbauer splittings were mostly 1.6 to 3 times too large."}, "notes": ["The gradients are for atoms at rest. Vzz is the tensor's principal value of largest size. A coupling is the size of eQVzz/h, for the isotope's tabulated quadrupole moment Q (Stone, IAEA, INDC(NDS)-0833, 2021). A site's number counts its element's sites in the structure's order.", "The gradients are those of the magnetic state, whose order, uneven filling of the orbitals or slight distortion can give a site a gradient or an asymmetry that the structure's symmetry forbids. Where it makes a site's atoms differ, the largest is given. An NQR line leaves out the hyperfine field of that order, which would split it.", "Our tests had no ²H. Where water or a CH₃, NH₃ or NH₄ group turns, a measured coupling is an average, and can be far smaller.", "The remaining notes are on the crystal's structure and ground state.", "r²SCAN binds monovalent Cu in oxides too weakly against divalent Cu and the metal, by about 0.1 eV for each Cu atom in our test against measurement. So it makes Cu₂O unstable against CuO and Cu, though the real one is stable.", "Without a U, the gap in r²SCAN+rVV10 of a compound with moments on an open d shell can be several times too narrow.", "r²SCAN+rVV10 can choose the wrong magnetic order, or give one to a crystal that really has none."], "caution": "Some of these results are doubtful; see the notes after them.", "values": {"sites": {"Cu": {"Vzz_1e21_V_per_m2": -13.2, "asymmetry": 0.11, "Vzz_axis": "at 89° to its shortest bond (to O)", "isotope": "63Cu", "quadrupole_coupling_size_MHz": 70.1, "highest_NQR_line_MHz": 35.1}, "H1": {"Vzz_1e21_V_per_m2": 3.37, "asymmetry": 0.11, "isotope": "2H", "quadrupole_coupling_size_MHz": 0.233, "highest_NQR_line_MHz": 0.181}, "H2": {"Vzz_1e21_V_per_m2": 2.67, "asymmetry": 0.15, "isotope": "2H", "quadrupole_coupling_size_MHz": 0.185, "highest_NQR_line_MHz": 0.146}, "H3": {"Vzz_1e21_V_per_m2": 2.88, "asymmetry": 0.14, "isotope": "2H", "quadrupole_coupling_size_MHz": 0.199, "highest_NQR_line_MHz": 0.156}, "H4": {"Vzz_1e21_V_per_m2": 2.88, "asymmetry": 0.04, "isotope": "2H", "quadrupole_coupling_size_MHz": 0.199, "highest_NQR_line_MHz": 0.151}, "H5": {"Vzz_1e21_V_per_m2": 3.07, "asymmetry": 0.15, "isotope": "2H", "quadrupole_coupling_size_MHz": 0.212, "highest_NQR_line_MHz": 0.167}, "H6": {"Vzz_1e21_V_per_m2": 3.33, "asymmetry": 0.14, "isotope": "2H", "quadrupole_coupling_size_MHz": 0.23, "highest_NQR_line_MHz": 0.181}, "H7": {"Vzz_1e21_V_per_m2": 3.38, "asymmetry": 0.14, "isotope": "2H", "quadrupole_coupling_size_MHz": 0.233, "highest_NQR_line_MHz": 0.183}, "H8": {"Vzz_1e21_V_per_m2": 3.79, "asymmetry": 0.13, "isotope": "2H", "quadrupole_coupling_size_MHz": 0.262, "highest_NQR_line_MHz": 0.205}, "H9": {"Vzz_1e21_V_per_m2": 2.85, "asymmetry": 0.04, "isotope": "2H", "quadrupole_coupling_size_MHz": 0.197, "highest_NQR_line_MHz": 0.15}, "H10": {"Vzz_1e21_V_per_m2": 3.64, "asymmetry": 0.13, "isotope": "2H", "quadrupole_coupling_size_MHz": 0.252, "highest_NQR_line_MHz": 0.197}, "H11": {"Vzz_1e21_V_per_m2": 2.7, "asymmetry": 0.16, "isotope": "2H", "quadrupole_coupling_size_MHz": 0.187, "highest_NQR_line_MHz": 0.147}, "H12": {"Vzz_1e21_V_per_m2": 3.94, "asymmetry": 0.14, "isotope": "2H", "quadrupole_coupling_size_MHz": 0.272, "highest_NQR_line_MHz": 0.213}, "C1": {"Vzz_1e21_V_per_m2": 2.33, "asymmetry": 0.05}, "C2": {"Vzz_1e21_V_per_m2": 3.73, "asymmetry": 0.42}, "C3": {"Vzz_1e21_V_per_m2": 2.31, "asymmetry": 0.59}, "C4": {"Vzz_1e21_V_per_m2": 2.29, "asymmetry": 0.57}, "C5": {"Vzz_1e21_V_per_m2": 3.43, "asymmetry": 0.04}, "C6": {"Vzz_1e21_V_per_m2": 3.45, "asymmetry": 0.03}, "C7": {"Vzz_1e21_V_per_m2": 3.86, "asymmetry": 0.32}, "O1": {"Vzz_1e21_V_per_m2": 9.67, "asymmetry": 0.49, "isotope": "17O", "quadrupole_coupling_size_MHz": 5.99, "highest_NQR_line_MHz": 1.72}, "O2": {"Vzz_1e21_V_per_m2": -11.8, "asymmetry": 0.69, "isotope": "17O", "quadrupole_coupling_size_MHz": 7.29, "highest_NQR_line_MHz": 2.03}, "O3": {"Vzz_1e21_V_per_m2": -11.8, "asymmetry": 0.58, "isotope": "17O", "quadrupole_coupling_size_MHz": 7.32, "highest_NQR_line_MHz": 2.08}, "O4": {"Vzz_1e21_V_per_m2": -13.2, "asymmetry": 0.59, "isotope": "17O", "quadrupole_coupling_size_MHz": 8.18, "highest_NQR_line_MHz": 2.31}, "O5": {"Vzz_1e21_V_per_m2": -12.0, "asymmetry": 0.86, "isotope": "17O", "quadrupole_coupling_size_MHz": 7.44, "highest_NQR_line_MHz": 2.01}, "O6": {"Vzz_1e21_V_per_m2": -14.9, "asymmetry": 0.7, "isotope": "17O", "quadrupole_coupling_size_MHz": 9.25, "highest_NQR_line_MHz": 2.57}, "O7": {"Vzz_1e21_V_per_m2": -14.3, "asymmetry": 0.55, "isotope": "17O", "quadrupole_coupling_size_MHz": 8.87, "highest_NQR_line_MHz": 2.53}, "O8": {"Vzz_1e21_V_per_m2": -11.9, "asymmetry": 0.75, "isotope": "17O", "quadrupole_coupling_size_MHz": 7.35, "highest_NQR_line_MHz": 2.03}, "O9": {"Vzz_1e21_V_per_m2": -10.8, "asymmetry": 0.73, "isotope": "17O", "quadrupole_coupling_size_MHz": 6.68, "highest_NQR_line_MHz": 1.85}}}, "structure": {"cell": {"a": 6.442, "b": 9.152, "c": 10.871, "alpha": 62.64, "beta": 73.36, "gamma": 65.07}, "sites": [["Cu", "2i", 0.0615, 0.2716, 0.0782], ["H", "2i", 0.0855, 0.9616, 0.7306], ["H", "2i", 0.176, 0.9625, 0.2168], ["H", "2i", 0.2402, 0.1186, 0.7502], ["H", "2i", 0.2705, 0.6254, 0.6642], ["H", "2i", 0.3097, 0.6301, 0.012], ["H", "2i", 0.3516, 0.1237, 0.5979], ["H", "2i", 0.3714, 0.5759, 0.8852], ["H", "2i", 0.3861, 0.3286, 0.3398], ["H", "2i", 0.3677, 0.7483, 0.411], ["H", "2i", 0.4665, 0.112, 0.161], ["H", "2i", 0.491, 0.1887, 0.9933], ["H", "2i", 0.5223, 0.1352, 0.3672], ["C", "2i", 0.0262, 0.5377, 0.4259], ["C", "2i", 0.0834, 0.3809, 0.8101], ["C", "2i", 0.0767, 0.4889, 0.6586], ["C", "2i", 0.1817, 0.6334, 0.3695], ["C", "2i", 0.1989, 0.6021, 0.599], ["C", "2i", 0.2531, 0.6731, 0.4546], ["C", "2i", 0.3039, 0.669, 0.2246], ["O", "2i", 0.0725, 0.4538, 0.8891], ["O", "2i", 0.061, 0.0602, 0.2445], ["O", "2i", 0.1091, 0.2221, 0.8568], ["O", "2i", 0.2682, 0.669, 0.9182], ["O", "2i", 0.3264, 0.0446, 0.6952], ["O", "2i", 0.4471, 0.2157, 0.414], ["O", "2i", 0.3898, 0.2023, 0.079], ["O", "2i", 0.3671, 0.5482, 0.1804], ["O", "2i", 0.3505, 0.8079, 0.1584]], "relaxed_in": "r²SCAN+rVV10", "starting_structure": "a measured one from the Crystallography Open Database"}, "ground_state": {"method": "r²SCAN+rVV10", "program": "dft", "energy_above_hull_meV_per_atom": 106, "magnetic_order": "ferromagnetic", "kind_of_order_is_decided_in_this_method": false}, "notes_on_the_results": {"notes": ["By Löwdin's projections, Cu's d orbitals hold 9.26 electrons, and dxy + dx²−y² − (dxz + dyz)/2 − dz² is −0.65, with z along the axis of Vzz. These counts move charge from anions to cations, so they compare only between sites with like neighbours, and to about 0.03 electron. A positive imbalance makes Vzz more positive, but uneven p orbitals, which aren't counted, often outweigh it.", "Where the asymmetry is near 1, Vzz's sign and axis say little.", "The remaining notes are on the crystal's structure and ground state.", "The crystal's relaxation moved far from the starting structure.", "Its volume ends 9% smaller and its cell's b ends 13% longer than in the measured structure from which it began. The calculation leaves out thermal and zero-point expansion.", "The magnetic order is undecided, since the lowest states are too close to rank with confidence.", "The gap depends on the order: in r²SCAN+rVV10 and on the same k-points, another state, with opposed spins and no net moment, has a gap that is 0.07 eV wider."]}, "run_times": {"this_property": ["r²SCAN+rVV10 single point with electric field gradients (58 atoms, 96 k-points, spin-polarised): 90 s on 16 vCPUs (AMD EPYC).", "r²SCAN+rVV10 single point (58 atoms, 96 k-points, spin-polarised): 2.1 min on 16 vCPUs (AMD EPYC).", "Together these used 58 vCPU-minutes."]}}